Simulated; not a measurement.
{"formula": "Na2CeMnCl8", "space_group": "P2/m", "property": "band gap", "method": {"name": "HSE06, without phonons or spin–orbit coupling", "program": "dft", "known_error": "We have no test on such magnets, and in our tests on 44 magnetic insulators of 3d metals HSE06 missed the measured gap by 0.7 eV on average."}, "notes": ["The least direct gap is taken within one spin.", "HSE06 can hold up moments and open a false gap in a compound that is really a metal, as many with one d electron or a mixed valence are.", "Coordinates of k are in the reciprocal axes of the conventional cell.", "The remaining notes are on the crystal's structure and ground state.", "r²SCAN+U+rVV10 can choose the wrong magnetic order, or give one to a crystal that really has none."], "caution": "The crystal's structure or ground state is in some doubt; see the notes after the results.", "structure": {"cell": {"a": 6.083, "b": 7.981, "c": 6.39, "beta": 93.16}, "sites": [["Na", "2i", 0, 0.2682, 0], ["Ce", "1g", 0.5, 0, 0.5], ["Mn", "1h", 0.5, 0.5, 0.5], ["Cl", "2m", 0.2435, 0, 0.1601], ["Cl", "2n", 0.2609, 0.5, 0.1908], ["Cl", "4o", 0.2691, 0.2498, 0.6523]], "relaxed_in": "r²SCAN+U+rVV10 (U = 1.7 eV on Mn)", "starting_structure": "a calculated one from the Alexandria database"}, "values": {"band_gap_eV": 1.5, "gap_type": "indirect, but nearly direct", "valence_top_at": "zone-boundary point k = (0.5, 0.5, 0)", "conduction_bottom_at": "zone-boundary point k = (0, 0.5, 0)", "least_direct_gap_eV": 1.53, "least_direct_gap_at": "zone-boundary point k = (0.5, 0.5, 0)", "sizes_of_the_largest_moments_within_atomic_spheres_μB": {"Mn": 4.4}}, "ground_state": {"method": "r²SCAN+U+rVV10", "program": "dft", "energy_above_hull_meV_per_atom": 37, "band_gap_eV": 0.46, "magnetic_order": "ferromagnetic", "kind_of_order_is_decided_in_this_method": false}, "notes_on_the_results": {"notes": ["Both edges belong to the majority spin.", "The remaining notes are on the crystal's structure and ground state.", "The magnetic order is undecided, since the lowest states are too close to rank with confidence."]}, "run_times": {"this_property": ["HSE06 single point with band energies (12 atoms, 24 k-points, bands at 4 k-points, spin-polarised): 2.9 min on 16 vCPUs (Intel Xeon)."]}}